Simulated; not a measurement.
{"formula": "Ca2AgSi3", "space_group": "Fmmm", "property": "surface energy and work function", "of": {"face": "(1 1 1)", "termination": "2 Si, with 2 Ca at 0.48 Å beneath it as cut"}, "method": {"name": "r²SCAN on a slab", "program": "dft", "known_error": "In our r²SCAN tests, work functions were 0.2 eV too low on average and up to 0.7 (37 faces of 16 crystals), and five elements' mean surface energies within 21% of measurement; compounds' are untested."}, "notes": ["Those differ slightly, which adds to the error of any difference between the runs, and can by itself fail a check.", "The surface stress is rough: in our test on one face of a metal, it went from 0.8 to 1.9 N/m with the mesh and the thickness.", "The cut breaks 21.5 Ca–Si (3.16 to 3.25 Å), 4.3 Ca–Ag (3.23 Å) and 4.3 Si–Si (2.33 Å) bonds per nm², for the two new faces together.", "The slab is bare and stoichiometric. A learned potential (PET-OMat) chose its cut and starting positions, from which r²SCAN relaxed it. A reconstruction may have been missed, and no other thickness was tried."], "values": {"surface_energy_J_per_m2": 1.02, "work_function_eV": 3.96, "tensile_surface_stress_averaged_over_directions_N_per_m": 0.8, "outer_atoms_move_out_from_slab_middle_A": {"Si": -0.21}}, "structure": {"cell": {"a": 8.295, "b": 8.657, "c": 14.351}, "sites": [["Ca", "8f", 0.25, 0.25, 0.25], ["Ca", "8h", 0, 0.2473, 0], ["Ag", "8i", 0, 0, 0.3334], ["Si", "8i", 0, 0, 0.162], ["Si", "16n", 0.2441, 0, 0.081]], "relaxed_in": "r²SCAN", "starting_structure": "a measured one from the Crystallography Open Database", "slab": {"atoms": 24, "thickness_A": 11.1, "surface_cell": {"a": 5.99, "b": 8.29, "gamma": 110.3}}}, "ground_state": {"method": "r²SCAN", "program": "dft", "energy_above_hull_meV_per_atom": 0, "magnetic_order": "none"}, "notes_on_the_results": {"notes": ["Another cut of this face gives 0.92 J/m²."]}, "run_times": {"this_property": ["The learned potential PET-OMat, first guess at the structure, which DFT may not use (12 atoms): 8 s on 4 vCPUs (Intel Xeon).", "The learned potential PET-OMat, screening and relaxations of candidate slabs, 3 runs (at most 112 atoms): from 35 s (1 face) to 3.2 min (13 faces) on 16 vCPUs (AMD EPYC), summing to 4.6 min.", "r²SCAN relaxation in a fixed cell, 6 runs (cell with vacuum): from 26 s (24 atoms, 49 k-points, 5 steps) to 67 s (48 atoms, 25 k-points, 6 steps) on 16 vCPUs (AMD EPYC), summing to 4.1 min.", "r²SCAN single point, 9 runs: from 19 s (12 atoms, 735 k-points) to 68 s (48 atoms, 49 k-points, cell with vacuum) on 16 vCPUs (AMD EPYC), summing to 5.6 min.", "r²SCAN single point (36 atoms, 49 k-points, cell with vacuum): 86 s on 16 vCPUs (AMD EPYC).", "Together these used 4.2 vCPU-hours.", "These runs were for 6 cuts of its faces together."]}}